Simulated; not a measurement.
{"property": "how strain changes a hop's barrier", "host": "zinc-blende AlAs", "formula": "AlAs", "defect": "Sn on a site of Al paired with a vacancy of Al", "symbol": "Sn_Al–v_Al", "method": "Plane-wave PAW DFT, in a supercell of 256 sites with one k-point away from Γ, Gaussian smearing of 0.01 eV and no symmetry, at 0 K and without vibrations, dispersion or spin–orbit coupling. The starts are the lowest form and the highest saddle of the lowest path for long-range travel that a search with elastic bands had found in r²SCAN, without strain and with an older build. That path keeps the vacancy within 5.6 Å of the guest. r²SCAN relaxed the atoms to 0.005 eV/Å without strain, and to 0.01 at each strain of the series. The saddle, to twice those forces, came from a minimum-mode search that tested its curvature and order once but not its ends, and was mostly followed by relaxations across that mode and our own Newton steps along it. HSE06 and PBEsol each moved the atoms again, without strain. Each method has its own lattice and elastic constants, and its cutoff's middle is 450 eV in r²SCAN, 390 eV in HSE06 and 390 eV in PBEsol. Each relaxed cell was searched for lower electronic states. A strained one starts from the unstrained structure and magnetic order, so another form may come lower under strain. Dipoles come from the stress less the perfect supercell's, averaged over the defect's own symmetry. Charged formation energies have Kumagai and Oba's correction, with r²SCAN's static permittivity and its slope in the strain. Their dipoles take the band edge's own slope, in place of the program's estimated offset. A barrier is a plain difference of energies.", "known_error": "This kind missed its check against measurements. The main methods missed five measured migration volumes, all small, by 93% of their mean size on average. Only one was in a host with a gap, germanium, where r²SCAN has the right sign but over twice the size. No saddle's anisotropy was checked. A migration volume can depend on the supercell's size, mostly in oxides and Ge. In r²SCAN a larger supercell changed 13 of 77 migration volumes by over 10% and 0.5 Å³, with a median of 19% among those. Ten of them were among the 32 in oxides, and two among the five in Ge.", "definitions": "Strain and stress are positive in tension. The conventional cell's a lies along x and its b in the plane of x and y, and tensors are listed as xx, yy, zz, yz, xz and xy. The elastic dipole is minus the formation energy's slope in the strain, with the atoms' chemical potentials fixed. The relaxation volume is that energy's slope in the pressure, where 1 Å³ is 6.24 meV/GPa. It's the crystal's change of volume at a fixed number of sites. An atom's listed neighbours are only its nearest, and may leave out bonds that are over about a tenth longer. So these volumes and the series leave out the new site that a vacancy's atom may take elsewhere, which its formation volume and enthalpy would include. A charged defect's values depend on where its electrons go, and have the Fermi level tied to the valence band's top unless they name the conduction band. Where a strain splits either edge, dipoles and slopes take its mean. The barrier is the saddle's energy over the lowest form's, which needn't lie beside it, and leaves out the defect's formation. The migration dipole is the saddle's less the mean over the lowest form's orientations, and a positive migration volume means that pressure raises the barrier. Under biaxial strain the crystal is a film on the named plane with a free face, and under uniaxial stress a bar along the named direction with free sides, both by linear elasticity. Slopes are for the printed orientation under each equivalent plane or direction. The series takes at each sign the one that lowers the energy most, as if the defect could turn, and does so for the form and the saddle separately, so it gives the easiest copy of this hop, which needn't be enough for long-range travel. The barrier's slopes hold only while a strain splits the lowest form's orientations by less than kT.", "notes": ["Another saddle on the path lay within 0.15 eV of this one, and could become the highest under strain.", "This charge needn't be the stable one at a given Fermi level."], "host_crystal": {"space_group": "F-43m", "a_b_c_Å": {"r²SCAN": [5.679, 5.679, 5.679], "HSE06": [5.683, 5.683, 5.683], "PBEsol": [5.674, 5.674, 5.674]}, "volume_per_atom_Å3": {"r²SCAN": 22.89, "HSE06": 22.94, "PBEsol": 22.84}, "bulk_modulus_GPa": {"r²SCAN": 76, "HSE06": 76, "PBEsol": 72}, "elastic_constants_in_r²SCAN_GPa": {"C11": 116, "C12": 55, "C44": 58}, "band_gap_eV": {"r²SCAN": 1.81, "HSE06": 2.09, "PBEsol": 1.34}, "gap_under_pressure_meV_per_GPa": {"r²SCAN": -19.6, "HSE06": -21.4, "PBEsol": -23.3}}, "lowest_form": {"charge": -2, "net_spin_μB": 0, "structure_in_r²SCAN": {"point_group_within_0.04_Å": "m", "in_words": "One Sn has 4 As at 2.57 to 2.64 Å, and lies 0.16 Å from a site of Al, which in the perfect crystal has 4 neighbours at a mean 2.46 Å. A site of Al, which in the perfect crystal has 4 neighbours at a mean 2.46 Å, is empty, with 4 As at 2.13 to 2.26 Å from its middle. The host's other largest moves are As by 0.37 Å.", "nearest_atoms_Å": ["Sn 1.37 -1.37 0.04", "As -0.21 0.21 1.31", "As -2.68 0.08 -1.34", "As -0.08 2.68 -1.34", "As -2.67 2.67 1.28", "As 2.92 0.04 -1.54", "As -0.04 -2.92 -1.54", "As 2.96 -2.96 1.44"]}, "Bader_charges_and_volumes_in_r²SCAN": "Sn +0.82 e and 24.0 Å³; the perfect host's Al +2.11 e and 7.2 Å³; the perfect host's As -2.11 e and 38.6 Å³", "elastic_dipole_eV": {"r²SCAN": [-1.0, -1.0, -0.5, 0.4, -0.4, 0.3], "HSE06": [-1.8, -1.8, -1.3, 0.4, -0.4, 0.3], "PBEsol": [-4.0, -4.0, -3.3, 0.5, -0.5, 0.5]}, "relaxation_volume_Å3": {"r²SCAN": -1.9, "HSE06": -3.4, "PBEsol": -8.3}, "relaxation_volume_with_the_Fermi_level_at_the_conduction_band_Å3": {"r²SCAN": 4.4, "HSE06": 3.5, "PBEsol": -0.8}}, "saddle": {"charge": -2, "net_spin_μB": 0, "structure_in_r²SCAN": {"point_group_within_0.04_Å": "1", "in_words": "One Sn has 4 As at 2.58 to 2.66 Å, and lies 0.19 Å from a site of Al, which in the perfect crystal has 4 neighbours at a mean 2.46 Å. One Al lies between the sites, with 1 As at 2.30 Å and 2 As at 2.56 to 2.71 Å. A site of Al, which in the perfect crystal has 4 neighbours at a mean 2.46 Å, is empty, with 3 As at 2.19 to 2.34 Å and 1 As at 2.86 Å from its middle. A site of Al, which in the perfect crystal has 4 neighbours at a mean 2.46 Å, is empty, with 2 As at 2.24 to 2.25 Å and 2 As at 2.44 to 2.47 Å from its middle. The host's other largest moves are As by 0.41 Å.", "nearest_atoms_Å": ["Al -0.30 0.64 -0.33", "Sn 2.07 -1.26 1.09", "As 0.37 -2.37 -0.52", "As -2.17 -2.38 -3.05", "As 0.43 0.38 2.26", "As -2.16 3.03 2.35", "As -2.60 0.52 -0.19", "As 0.50 0.35 -3.00", "As 0.58 3.03 -0.46", "As 3.58 -2.69 2.61", "As 3.48 0.38 -0.46"]}, "Bader_charges_and_volumes_in_r²SCAN": "Sn +0.76 e and 23.6 Å³; Al +1.95 e and 8.5 Å³", "elastic_dipole_eV": {"r²SCAN": [3.3, -3.1, -5.4, -1.7, -0.3, -0.2], "HSE06": [2.4, -3.2, -6.2, -1.5, -0.2, -0.2], "PBEsol": [-0.2, -4.2, -6.9, -1.3, -0.4, 0.2]}, "relaxation_volume_Å3": {"r²SCAN": -3.7, "HSE06": -4.9, "PBEsol": -8.3}, "relaxation_volume_with_the_Fermi_level_at_the_conduction_band_Å3": {"r²SCAN": 2.6, "HSE06": 1.9, "PBEsol": -0.9}}, "hop": {"largest_moves_between_its_ends": "Al by (0.0, 2.7, 2.7) Å", "barrier_eV": {"r²SCAN": 1.96, "HSE06": 1.96, "PBEsol": 1.72}, "migration_dipole_eV": {"r²SCAN": [4.2, -2.3, -4.5, -1.7, -0.3, -0.2], "HSE06": [4.0, -1.6, -4.6, -1.5, -0.2, -0.2], "PBEsol": [3.5, -0.4, -3.1, -1.3, -0.4, 0.2]}, "migration_volume_Å3": {"r²SCAN": -1.9, "HSE06": -1.5, "PBEsol": 0.0}, "slopes_of_the_barrier": {"meV_per_%_of_biaxial_strain": {"(0 0 1)": {"r²SCAN": -62, "HSE06": -67, "PBEsol": -62}, "(0 1 0)": {"r²SCAN": -18, "HSE06": -10, "PBEsol": -9}, "(1 0 0)": {"r²SCAN": 107, "HSE06": 100, "PBEsol": 71}}, "meV_per_%_of_strain_under_uniaxial_stress": {"[1 1 0]": {"r²SCAN": -28, "HSE06": -31, "PBEsol": -32}, "[1 -1 0]": {"r²SCAN": -33, "HSE06": -35, "PBEsol": -28}, "[1 0 -1]": {"r²SCAN": -11, "HSE06": -7, "PBEsol": -8}, "[0 1 1]": {"r²SCAN": 70, "HSE06": 64, "PBEsol": 48}, "[0 1 -1]": {"r²SCAN": 36, "HSE06": 34, "PBEsol": 21}, "[1 0 1]": {"r²SCAN": -6, "HSE06": -3, "PBEsol": 0}}}, "classical_rates_with_an_assumed_prefactor_of_1e13_per_s": {"at_400_°C": {"log10_of_hops_per_s": {"r²SCAN": -1.7, "HSE06": -1.7, "PBEsol": 0.1}, "factor_at_1_GPa_of_pressure": {"r²SCAN": 1.2, "HSE06": 1.2, "PBEsol": 1.0}, "range_of_the_methods_in_decades": 1.8}}}, "agreement_of_the_methods": "Each of the defect's volumes and slopes has 3 methods. Of the 13 that aren't close to zero, they differ on the sign of 2 (the volume of the lowest form at the conduction band and the volume of the saddle at the conduction band), and their range is a median 40% of the largest size. With r²SCAN in a supercell of 512 sites with its own shape and k-point, the migration volume is -1.9 Å³ against -1.9, which differs by 0% of the host's volume per atom. Its dipole's components change by up to 0.1 eV and its principal values by 0.1, of at most 5.4. The barrier there is 1.96 eV again.", "series_in_r²SCAN": {"hydrostatic_pressure": {"volume_change_%": [-1.5, 0.0, 1.5], "pressure_GPa": [1.17, 0.0, -1.1], "lowest_form": {"mean_distance_from_Sn_to_its_4_nearest_As_Å": [2.605, 2.615, 2.625], "mean_distance_from_an_empty_site_of_Al_to_its_neighbours_Å": [2.189, 2.225, 2.26]}, "saddle": {"mean_distance_from_Sn_to_its_4_nearest_As_Å": [2.596, 2.605, 2.613], "mean_distance_from_an_empty_site_of_Al_to_its_neighbours_less_any_that_has_left_its_site_Å": [2.335, 2.373, 2.402]}, "barrier_eV": [1.938, 1.959, 1.97]}, "biaxial_strain_on_(0 0 1)_unless_another_is_named": {"strain_%": [-2.0, -1.0, 0.0, 1.0, 2.0], "stress_GPa": [-2.55, -1.23, 0.0, 1.15, 2.24], "volume_change_per_unit_strain": 1.05, "lowest_form": {"plane": ["(0 0 1)", "(0 0 1)", null, "(0 1 0)", "(0 1 0)"], "mean_distance_from_Sn_to_its_4_nearest_As_Å": [2.605, 2.61, 2.615, 2.623, 2.632], "mean_distance_from_an_empty_site_of_Al_to_its_neighbours_Å": [2.178, 2.2, 2.225, 2.249, 2.276]}, "saddle": {"plane": ["(1 0 0)", "(1 0 0)", null, "(0 0 1)", "(0 0 1)"], "mean_distance_from_Sn_to_its_4_nearest_As_Å": [2.591, 2.597, 2.605, 2.61, 2.613], "mean_distance_from_an_empty_site_of_Al_to_its_neighbours_less_any_that_has_left_its_site_Å": [2.326, 2.344, 2.373, 2.394, 2.409]}, "barrier_eV": [1.726, 1.845, 1.959, 1.895, 1.834]}, "uniaxial_stress_along_[1 1 0]_unless_another_is_named": {"strain_%": [-1.0, 0.0, 1.0], "stress_GPa": [-1.2, 0.0, 1.15], "volume_change_per_unit_strain": 0.52, "lowest_form": {"direction": ["[1 -1 0]", null, "[1 0 -1]"], "mean_distance_from_Sn_to_its_4_nearest_As_Å": [2.613, 2.615, 2.619], "mean_distance_from_an_empty_site_of_Al_to_its_neighbours_Å": [2.213, 2.225, 2.236]}, "saddle": {"direction": ["[0 1 1]", null, "[1 -1 0]"], "mean_distance_from_Sn_to_its_4_nearest_As_Å": [2.601, 2.605, 2.606], "mean_distance_from_an_empty_site_of_Al_to_its_neighbours_less_any_that_has_left_its_site_Å": [2.352, 2.373, 2.386]}, "barrier_eV": [1.887, 1.959, 1.928]}}, "run_times": ["r²SCAN relaxation and search for lower states of the perfect supercell, in the DFT code, 2 runs (256 to 512 atoms): 180 to 805 s each on 32 vCPUs (AMD EPYC).", "r²SCAN relaxation and search for lower states, in the DFT code, 2 runs (255 to 511 atoms): 334 to 1,165 s each on 32 vCPUs (AMD EPYC 9755).", "r²SCAN relaxations and searches for lower states under strain of the perfect supercell, in the DFT code, 7 runs (256 atoms): 357 to 1,077 s each on 32 vCPUs (AMD EPYC, AMD EPYC 9755, Intel Xeon).", "r²SCAN relaxations and searches for lower states under strain, in the DFT code (255 atoms): 2,316 s on 32 vCPUs (AMD EPYC 9755).", "r²SCAN saddle search and search for lower states, in the DFT code, 2 runs (255 to 511 atoms): 1,398 to 1,481 s each on 32 vCPUs (AMD EPYC 9755).", "r²SCAN saddle searches and searches for lower states under strain, in the DFT code (255 atoms): 6,940 s on 32 vCPUs (AMD EPYC 9755).", "HSE06 relaxation and search for lower states of the perfect supercell, in the DFT code (256 atoms): 62 s on one H200.", "HSE06 relaxation and search for lower states, in the DFT code (255 atoms): 63 s on one H100.", "HSE06 saddle search and search for lower states, in the DFT code (255 atoms): 68 s on one H100.", "PBEsol relaxation and search for lower states of the perfect supercell, in the DFT code (256 atoms): 256 s on 16 vCPUs (AMD EPYC).", "PBEsol relaxation and search for lower states, in the DFT code (255 atoms): 369 s on 16 vCPUs (Intel Xeon 6975P-C).", "PBEsol saddle search and search for lower states, in the DFT code (255 atoms): 1,581 s on 16 vCPUs (Intel Xeon 6975P-C)."]}